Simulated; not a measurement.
{"film": "amorphous In₂O₃", "defect": "an oxygen vacancy", "method": "Plane-wave PAW DFT in VASP 6.6.1, with the potentials In_d, Ga_d_GW, Zn, O and H, at 450 eV, in a periodic amorphous cell of about 72 metal atoms, made self-consistent at the one k-point (¼, ¼, ¼). Each run begins with a rough one in PBEsol, which in a charged cell gives a BRMIX warning, as it starts from neutral atoms. Every run is a single point at a structure that r²SCAN relaxed in our DFT code, in a cell that a learned potential had quenched. A defect's structure is a minimum from a search about one site. It needn't be the lowest there, nor its charge the stable one. The cell has one defect for about 100 O, and a uniform background cancels any charge. Its O are matched to the perfect film's by the least movement, which also names any vacant site, and a distance from the defect is from the nearest of that site and its H. r²SCAN and LAK are meta-GGAs, and HSE06 is a screened hybrid. A shift is a core electron's binding energy, as XPS sees it, less its element's mean in the perfect cell. An initial-state shift has no hole, and is that of the depth of r²SCAN's 1s level, for the metals too. A shift with the hole comes from the cost in total energy of taking an electron from one atom's O 1s, In 3d, Ga 2p or Zn 2p shell and out of the cell, while the valence electrons relax, without spin, and the atoms and the other core electrons are held. That cost less the 1s level's depth is set against its mean over eight O, or two atoms of that metal, drawn at random from the perfect cell, and the difference is added to the initial-state shift. A defect's cell is aligned with the perfect one on the levels of the half of the atoms that lie furthest from the defect. The atoms described are any hydroxyl's O, the nearest metal to any H on metal and, where electrons are trapped, the nearby metal or pair of metals whose spheres gain most s electrons in r²SCAN. Beside an H, those must also match the metals that hold the electrons in our DFT code. If that leaves no O or no metal, the most changed one is added, which is that within 4 Å whose 1s level the defect moves most, up or down. In, Ga and Zn count as bonded to O within 2.65, 2.35 and 2.5 Å, and to H within 2.45, 2.2 and 2.25, and H to O within 1.3.", "film's_making": "The film is modelled by 7 cubic, periodic and stoichiometric cells of 180 atoms, with no surface and no hydrogen of their own. A learned potential cooled each from a melt, at 30 K/ps from 1,900 to 700 K, at no pressure. Most compositions were cooled more slowly, but those like this one then tend to crystallise. 5 more of this film's cells were dropped for beginning to crystallise. r²SCAN relaxed the cells to zero pressure, though a cube keeps a shear stress of about 1 GPa, and aged them: it put a vacancy (neutral, and +2) or a proton at each O, or a hydride beside each metal atom, relaxed, undid that and relaxed again, and kept any form that was over 0.04 eV lower with no O–O or metal–metal bond. A wider search can still find lower ones. A sputtered or ALD film isn't made so, and its structure may differ.", "known_errors": "An initial-state shift can have the wrong sign beside a defect: in our first 450 or so defects, r²SCAN's hole added 0.4 to 1.0 eV at a hydroxyl, and took 0.3 to 1.0 eV from a metal with trapped electrons, 0.2 ± 0.1 from a hydride's metal and 0.1 ± 0.2 from an O beside a vacancy. Beside a charged defect that was alone, with no free carriers, the shifts would be roughly 0.2 eV higher for each positive charge and lower for each negative one, which can be 100% of them, and that isn't added. The few drawn atoms leave the zero of the shifts with a hole unsure by about 0.04 eV, or 8% of a shift of 0.5 eV. In five defects' cells, a cutoff of 600 eV or four k-points moved r²SCAN's shifts by at most 0.01 eV, or 2% of their mean size. Between gases, such shifts were within about 5% of those of PySCF with all electrons, though each metal had only two or three gases. No larger cell was tried, and no second code has repeated a film.", "lab_check": "Against hydroxyls' measured O 1s shifts in eight crystalline hydroxides and oxyhydroxides, r²SCAN's were 14% (0.16 eV) off on average, mostly too small, which passes our bar of 25%. LAK's and HSE06's were 12% off. In amorphous InGaZnO₄, ZnGa₂O₄ and ZnAl₂O₄, seven separations of O 1s from a metal's line, less the same in that metal's own oxide, were 92% (0.23 eV) off in r²SCAN, which misses that bar, though the sources themselves scatter by 0.1 to 0.3 eV. The shifts of metal–metal bonds in GaSe and InSe had the right sign and were 33% too small, but are too few for a test. No shift at a vacancy or a hydride was checked.", "series": "XPS shifts: oxygen vacancies in amorphous In₂O₃", "cell": {"name": "cell 3, site 75", "atoms_with_no_defect": "In72 O108", "side_Å": 13.46, "film's_density_g/cm³": 6.77}, "charge": "0", "metals_about_the_vacant_site_in_the_perfect_film": "In4", "atoms_within_4_Å_of_the_defect_or_described_below,_by_their_numbers_in_this_cell,_xyz_in_Å": "the vacant site: 0.00 0.00 0.00; In 6: -0.27 -0.63 -1.62; O 173: -0.62 1.46 -1.19; In 16: 1.94 -0.84 0.47; O 148: 0.84 -0.49 2.21; O 163: 2.38 1.37 0.20; In 50: -2.43 1.51 -0.23; In 34: 0.81 2.89 -0.40; In 11: -0.51 0.93 2.91; O 72: -2.23 -1.84 1.12; O 116: 1.16 -2.94 0.43; O 115: -2.33 1.36 1.79; O 113: 0.88 0.19 -3.14; O 150: -1.96 -1.39 -2.53; O 77: 2.98 -1.51 -1.28; In 33: -0.85 -3.54 0.91; O 97: -0.75 3.58 0.83; O 108: 1.52 2.18 2.85", "about_this_form": ["In r²SCAN this form's highest filled level lies over the conduction edge or within 0.3 eV of it, so in a larger cell the band may take its electrons.", "The film doesn't go back once this defect is undone, so its changes include a lasting rearrangement."], "atoms": [{"line": "O 1s of atom 108", "is": "the most changed O within 4 Å", "neighbours_(and_how_many_O_each_metal_has)": "In at 2.08 Å (5 O), In at 2.13 Å (5 O), In at 2.38 Å (6 O), In at 2.64 Å (6 O)", "from_the_defect_Å": 3.89, "in_the_perfect_film": "In at 2.08 Å (5 O), In at 2.08 Å (5 O), In at 2.30 Å (6 O)", "moved_from_there_Å": 0.44, "initial-state_shift_in_r²SCAN_eV": -0.03, "of_which_the_change_from_the_perfect_film_eV": 0.64, "shift_with_the_hole_eV": {"r²SCAN": -0.25, "LAK": -0.23, "HSE06": -0.25}}, {"line": "In 3d of atom 6", "is": "a metal with a share of the trapped electrons", "neighbours": "O at 2.07, 2.08 and 2.16 Å; nearest metal In at 3.05 Å", "from_the_defect_Å": 1.76, "in_the_perfect_film": "O at 2.02, 2.11, 2.15, 2.16 and 2.29 Å; nearest metal In at 3.15 Å", "moved_from_there_Å": 0.36, "s_electrons_gained_in_r²SCAN": 0.16, "initial-state_shift_in_r²SCAN_eV": 0.18, "of_which_the_change_from_the_perfect_film_eV": 0.05, "shift_with_the_hole_eV": {"r²SCAN": -0.84, "LAK": -0.94, "HSE06": -0.98}}], "other_atoms_within_4_Å": {"columns": "the atom (and its neighbours), its distance from the defect in Å, its initial-state shift in r²SCAN, and the change in that from the perfect film, in eV", "rows": ["O 173 (In3, was In4) 1.98 0.12 0.03", "In 16 (5 O, was 6 O) 2.17 0.45 0.44", "O 148 (In3) 2.41 -0.07 0.13", "O 163 (In4) 2.75 0.71 0.24", "In 50 (4 O) 2.87 0.10 -0.23", "In 34 (5 O) 3.03 0.53 0.23", "In 11 (6 O, was 5 O) 3.10 0.12 0.17", "O 72 (In3, was In4) 3.10 0.17 -0.33", "O 116 (In4) 3.19 0.56 0.33", "O 115 (In3) 3.24 -0.09 -0.23", "O 113 (In3) 3.27 -0.28 -0.18", "O 150 (In3) 3.49 -0.08 -0.20", "O 77 (In3) 3.58 -0.08 0.12", "In 33 (6 O) 3.75 0.21 0.11", "O 97 (In3) 3.75 0.08 -0.15"]}, "initial-state_shifts_in_r²SCAN_of_the_cell's_107_O": {"mean_change_from_the_perfect_film_of_the_11_within_4_Å_eV": 0.04, "greatest_eV": {"here": 0.92, "at_the_same_sites_in_the_perfect_film": 0.77}, "number_over_+0.8_eV": {"here": 2, "at_the_same_sites_in_the_perfect_film": 0}}, "mean_seconds_for_one_hole_on_16_vCPUs,_with_the_last_two_starting_from_r²SCAN's_orbitals": {"the start in PBEsol": 292, "r²SCAN": 358, "LAK": 500, "HSE06": 2336}, "run_times": ["r²SCAN ground state, with core levels and field gradients, in VASP, 2 runs (179 to 180 atoms): 461 to 738 s each on 16 vCPUs (AMD EPYC, Intel Xeon).", "single points with a core hole in r²SCAN, then LAK, then HSE06, in VASP, 2 runs (179 atoms): 2,446 to 4,529 s each on 16 vCPUs (AMD EPYC).", "LAK ground state, with core levels and field gradients, in VASP (179 atoms): 1,066 s on 16 vCPUs (AMD EPYC).", "HSE06 ground state, with core levels and field gradients, in VASP (179 atoms): 3,443 s on 16 vCPUs (AMD EPYC)."]}